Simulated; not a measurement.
{"formula": "Ag2CdSiSeS3", "space_group": "Cm", "property": "surface energy and band edges", "of": {"face": "(1 1 0)", "terminations": ["half a plane of Cd, with Se at 0.81 Å beneath it as cut", "half a plane of Cd, with S at 0.90 Å beneath it as cut"]}, "method": {"name": "r²SCAN on a slab, with HSE06 for the band edges that are marked so", "program": "dft", "known_error": "In our tests on ten faces, ionisation energies were on average 0.4 eV off in HSE06 and 0.8 in r²SCAN, and up to 1.1 and 1.7 too low (MgO), and seven faces' affinities 0.3 and 0.4 eV off on average, and up to 0.9 and 1.2; the surface energy is untested."}, "notes": ["The cut leaves half of one plane on each side, and a face that ends in a whole plane can have very different values.", "The cut breaks 4.1 Cd–S (2.58 Å), 2.8 Ag–S (2.53 Å), 2.8 Ag–Se (2.69 Å) and 1.4 Cd–Se (2.65 Å) bonds per nm², for the two new faces together.", "The slab's two sides differ, so its energy and stress are their means, and any pair of numbers is in the order of the terminations.", "The slab is bare and stoichiometric. A learned potential (PET-OMat) chose its cut and starting positions, from which r²SCAN relaxed it, with its middle held. A reconstruction may have been missed.", "The remaining notes are on the crystal's structure and ground state.", "r²SCAN puts Cu's and Ag's filled d levels too high, so such a compound's gap is typically 0.6 to 1.1 eV too narrow, and can close."], "caution": "Some of these results are doubtful; see the notes after them.", "values": {"mean_surface_energy_J_per_m2": 0.42, "ionisation_energy_eV": [5.29, 5.66], "electron_affinity_eV": [4.07, 4.44], "ionisation_energy_hse06_eV": [5.71, 6.1], "electron_affinity_hse06_eV": [3.85, 4.24], "mean_tensile_surface_stress_averaged_over_directions_N_per_m": 0.1, "outer_atoms_move_out_from_slab_middle_A": [{"Cd": -0.78}, {"Cd": -1.47}]}, "structure": {"cell": {"a": 8.005, "b": 7.876, "c": 7.055, "beta": 124.02}, "sites": [["Ag", "4b", 0, 0.2284, 0], ["Cd", "2a", 0.4811, 0, 0.4862], ["Si", "2a", 0.9773, 0, 0.4823], ["Se", "2a", 0.321, 0, 0.7285], ["S", "2a", 0.8676, 0, 0.6972], ["S", "4b", 0.3756, 0.2827, 0.2621]], "relaxed_in": "r²SCAN", "starting_structure": "a calculated one from the Open Quantum Materials Database", "slab": {"atoms": 64, "thickness_A": 20.3, "surface_cell": {"a": 7.05, "b": 10.63, "gamma": 75.9}}}, "ground_state": {"method": "r²SCAN", "program": "dft", "energy_above_hull_meV_per_atom": 25, "magnetic_order": "none"}, "notes_on_the_results": {"notes": ["Relaxing moves Cd atoms by up to 1.7 Å, so the values are of a face that has rearranged, and may no longer end as it was cut.", "The surface stress isn't converged with thickness: a thinner slab gives -0.1 N/m.", "Another cut of this face gives 0.44 J/m², as the mean of its two sides."]}, "run_times": {"this_property": ["The learned potential PET-OMat, first guess at the structure, which DFT may not use (8 atoms): 9 s on 4 vCPUs (Intel Xeon).", "The learned potential PET-OMat, screening and relaxations of candidate slabs, 4 runs (at most 128 atoms): from 50 s (1 face) to 3.8 min (13 faces) on 16 vCPUs, summing to 7.7 min.", "r²SCAN single point, 23 runs: from 23 s (48 atoms, 4 k-points, cell with vacuum) to 5.5 min (64 atoms, 50 k-points, cell with vacuum) on 16 vCPUs, summing to 36 min.", "r²SCAN single point, 6 runs: from 7 s (8 atoms, 63 k-points) to 54 s (24 atoms, 9 k-points, cell with vacuum) on 4 vCPUs, summing to 2.8 min.", "r²SCAN relaxation in a fixed cell, 9 runs (cell with vacuum): from 29 s (24 atoms, 9 k-points, 5 steps) to 2.4 min (64 atoms, 6 k-points, 11 steps) on 16 vCPUs, summing to 14 min.", "r²SCAN single point with band energies, 4 runs (cell with vacuum): from 56 s (40 atoms, 9 k-points, bands at 20 k-points) to 3.3 min (64 atoms, 15 k-points, bands at 22 k-points) on 16 vCPUs (AMD EPYC), summing to 8.3 min.", "r²SCAN single point with band energies, 2 runs (8 atoms, bands at 1 k-point): 9 s (45 k-points) and 13 s (75 k-points) on 4 vCPUs (AMD EPYC).", "HSE06 single point with band energies (8 atoms, 75 k-points, bands at 3 k-points): 36 s on 16 vCPUs (AMD EPYC).", "HSE06 single point, 2 runs (48 atoms, cell with vacuum): 35 min (4 k-points) and 41 min (6 k-points) on 16 vCPUs (AMD EPYC).", "Together these used 38 vCPU-hours.", "These runs were for 6 cuts of its faces together."]}}